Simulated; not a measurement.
{"formula": "CsPbI2Br", "space_group": "Pnma", "property": "relaxed structure and ground state", "method": {"name": "r²SCAN0", "program": "dft", "in_general": "The crystal is relaxed with density functional theory in a plane-wave PAW code, using r²SCAN0, a hybrid of r²SCAN with a quarter of exact exchange, with spin. DFT starts from a learned potential's guess (PET-MAD or PET-OMat) where that lies near the starting structure, and from the starting structure too where the guess goes far. A few collinear magnetic orders are tried wherever a moment survives, and the relaxation keeps the starting symmetry unless such an order lowers it. All this is at 0 K, for perfectly ordered crystals, without zero-point energy, spin–orbit coupling, a Hubbard U or long-range dispersion forces. Here r²SCAN relaxes each crystal first and searches its magnetic orders. r²SCAN0 then relaxes it again on a coarser k-mesh, and its energy is corrected to the usual mesh by the change that r²SCAN shows between the two. In HSE06, where we tested it, that leaves an error of about 2 meV per atom in an insulator, and up to 20 in a metal. Where both functionals give a crystal no moments and a gap of over 0.15 eV, and r²SCAN shows that the coarser mesh displaces its structure, that is corrected in the same way.", "caveats": ["r²SCAN0 is meant for wide gaps. In our tests, those that it put under 5 eV were 0.8 eV too wide on average.", "Spin–orbit coupling, which is left out, may narrow this gap. In our tests on 186 insulators with lead, pooled over methods from PBE and r²SCAN to hybrids and G₀W₀, it took 0.3 eV off the gap in the median, and up to 1.4.", "The real perovskite has I and Br mixed. This is an ordered model of it."]}, "values": {"volume_Å3_per_atom": 45.64, "density_g_per_cm3": 4.9, "formation_energy_eV_per_atom": -1.349, "band_gap_eV": 3.25, "least_direct_gap_eV": 3.25, "magnetic_order": "none"}, "structure": {"cell": {"a": 9.006, "b": 11.674, "c": 8.683}, "sites": [["Cs", "4c", 0.0735, 0.25, 0.5073], ["Pb", "4a", 0, 0, 0], ["I", "8d", 0.2062, 0.5463, 0.7031], ["Br", "4c", 0.478, 0.25, 0.5829]], "relaxed_in": "r²SCAN0", "starting_structure": "a guess, made by putting Br on a third of the I sites of the black orthorhombic CsPbI3 from the Crystallography Open Database", "before_relaxation": {"space_group": "Pnma", "cell": {"a": 8.708, "b": 12.264, "c": 8.427}, "sites": [["Cs", "4c", 0.0616, 0.25, 0.4799], ["Pb", "4a", 0, 0, 0], ["I", "8d", 0.1987, 0.5327, 0.6955], ["Br", "4c", 0.497, 0.25, 0.5646]]}}, "notes_on_the_results": {"notes": ["Relaxed CsPbI₂Br: space group Pnma, 20 atoms in the primitive cell, 45.64 Å³ per atom, 4.90 g/cm³", "Neighbours: Cs has 2 Br at 3.66 and 3.70 Å and 6 I (2 at 3.92, 2 at 4.04 and 2 at 4.07 Å). Pb has 2 Br at 3.01 Å and 4 I (2 at 3.22 and 2 at 3.23 Å) [PbBr₂I₄ octahedron]. I has 2 Pb at 3.22 and 3.23 Å (152° apart) and 3 Cs (1 at 3.92, 1 at 4.04 and 1 at 4.07 Å). Br has 2 Pb at 3.01 Å (151° apart) and 2 Cs at 3.66 and 3.70 Å.", "DFT ends in this structure both from the starting structure and from a learned potential's guess. Those two relaxations were in r²SCAN, from whose result r²SCAN0 went on.", "Formation energy: −1.349 eV per atom, from bcc Cs (space group Im-3m), fcc Pb (space group Fm-3m), solid I₂ (space group Cmce) and solid Br₂ (space group Cmce).", "Magnetism: no moments.", "r²SCAN had relaxed the crystal to 46.01 Å³ per atom.", "Band gap (r²SCAN0): 3.25 eV, direct, at Γ. Spin–orbit coupling, which is left out, may narrow this gap. In our tests on 186 insulators with lead, pooled over methods from PBE and r²SCAN to hybrids and G₀W₀, it took 0.3 eV off the gap in the median, and up to 1.4. On this structure r²SCAN's gap is 2.16 eV, and direct. r²SCAN0 is meant for wide gaps. In our tests, those that it put under 5 eV were 0.8 eV too wide on average."]}, "run_times": {"this_calculation": ["The learned potential PET-MAD, first guess at the structure, which DFT may not use (20 atoms): 11 s on 4 vCPUs (AMD EPYC).", "r²SCAN single point, 3 runs (20 atoms): from 12 s (8 k-points) to 28 s (18 k-points, spin-polarised) on 4 vCPUs (AMD EPYC), summing to 68 s.", "r²SCAN single point (20 atoms, 54 k-points): 22 s on 16 vCPUs (AMD EPYC).", "r²SCAN relaxation, 2 runs (20 atoms): 23 s (54 k-points, 3 steps) and 38 s (18 k-points, 5 steps) on 16 vCPUs (AMD EPYC).", "r²SCAN relaxation (20 atoms, 8 k-points, 5 steps): 30 s on 4 vCPUs (AMD EPYC).", "r²SCAN0 relaxation (20 atoms, 8 k-points, 3 steps): 67 s on 32 vCPUs (AMD EPYC).", "r²SCAN single point with band energies (20 atoms, 18 k-points, bands at 47 k-points): 21 s on 16 vCPUs (AMD EPYC).", "r²SCAN single point with band energies (20 atoms, 18 k-points, bands at 4 k-points): 18 s on 4 vCPUs (AMD EPYC).", "r²SCAN0 single point (20 atoms, 8 k-points): 33 s on 32 vCPUs (AMD EPYC).", "Together these used 90 vCPU-minutes."]}}